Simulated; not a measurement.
{"formula": "Rb3Ag3MgCl8", "space_group": "R-3m", "property": "relaxed structure and formation energy", "method": {"name": "r²SCAN+rVV10", "program": "dft"}, "notes": ["A learned potential took the relaxation's first steps, and DFT finished it. No distortion of lower symmetry was looked for, except any that an order of spins or orbitals brings, so the crystal may be unstable against one.", "The hull is built from a list of measured and predicted phases of these elements, in the same method. Most of those were relaxed by a learned potential and then loosely by DFT, which in a few left the potential's cell as it was.", "In our tests the cohesive energies of 22 transition metals missed by 0.4 eV per atom on average, and a compound carries its elements' errors in proportion.", "A label such as Cl1 counts that element's sites, in the structure's order.", "The formation energy is relative to bcc Rb, fcc Ag, hcp Mg and Cl₂ molecules.", "Our list of phases has no other structure of this formula, so none was compared.", "r²SCAN+rVV10 puts Cu's and Ag's filled d levels too high, so such a compound's gap is typically 1 to 2 eV too narrow, and can close."], "values": {"formation_energy_eV_per_atom": -1.584, "energy_above_hull_meV_per_atom": 69, "cohesive_energy_eV_per_atom": 3.21, "band_gap_eV": 3.27, "gap_is_direct": false, "least_direct_gap_eV": 3.35, "density_g_per_cm3": 3.58, "volume_Å3_per_atom": 27.48, "magnetic_order": "none", "dimensions_of_bonding": 3, "is_polar": false, "nearest_neighbours_Å": {"Mg–Cl": 2.54, "Ag–Cl": 2.74, "Rb–Cl": 3.19}, "neighbours": {"Rb": "6 Cl (4 at 3.19 and 2 at 3.21 Å)", "Ag": "6 Cl (2 at 2.74 and 4 at 2.80 Å) [AgCl₆ octahedron, angles 78 to 102°]", "Mg": "6 Cl at 2.54 Å [MgCl₆ octahedron]", "Cl1": "3 Ag at 2.74 Å and 3 Rb at 3.21 Å", "Cl2": "1 Mg at 2.54 Å, 2 Ag at 2.80 Å and 2 Rb at 3.19 Å"}, "lowest_mixture_of_other_formulas": [{"formula": "Rb2MgCl4", "space_group": "I4/mmm", "share_of_atoms": 0.467, "formation_energy_eV_per_atom": -2.31, "structure_is_from": "the Materials Project"}, {"formula": "AgCl", "space_group": "Fm-3m", "share_of_atoms": 0.333, "formation_energy_eV_per_atom": -0.673, "structure_is_from": "the Materials Project"}, {"formula": "Rb2AgCl3", "space_group": "Pnma", "share_of_atoms": 0.2, "formation_energy_eV_per_atom": -1.755, "structure_is_from": "the Materials Project"}], "energy_above_that_mixture_meV_per_atom": 69}, "structure": {"cell": {"a": 8.043, "c": 22.073}, "sites": [["Rb", "9d", 0.5, 0, 0.5], ["Ag", "9e", 0.5, 0, 0], ["Mg", "3a", 0, 0, 0], ["Cl", "6c", 0, 0, 0.2671], ["Cl", "18h", 0.1524, 0.8476, 0.0635]], "relaxed_in": "r²SCAN+rVV10", "before_relaxation": {"source": "a calculated one from the Alexandria database", "space_group": "C2/m", "cell": {"a": 14.681, "b": 8.118, "c": 8.788, "beta": 122.82}, "sites": [["Rb", "2a", 0, 0, 0], ["Rb", "4e", 0.25, 0.25, 0], ["Ag", "2d", 0, 0.5, 0.5], ["Ag", "4f", 0.25, 0.25, 0.5], ["Mg", "2c", 0, 0, 0.5], ["Cl", "4i", 0.2098, 0, 0.6829], ["Cl", "4i", 0.2619, 0, 0.3055], ["Cl", "8j", 0.0061, 0.2296, 0.306]]}}, "notes_on_the_results": {"notes": ["The crystal's relaxation began in space group C2/m with 15 atoms in the primitive cell, and ended within 0.03 Å of the higher symmetry of space group R-3m.", "Through its 6 Cl, Ag shares edges with 4 Ag and 2 Mg. Through its 6 Cl, Mg shares edges with 6 Ag. That count leaves out Rb.", "No moments survive from a start with parallel spins.", "The band gap is indirect, from the zone-boundary point k = (0.5, 0, 0.5) to Γ. The least direct gap lies at Γ. Here k is in the reciprocal axes of the conventional cell."], "on_the_method": {"known_error": "On compounds with a large volume per atom in our tests, it missed measured formation enthalpies by 0.06 eV per atom and volumes by 1.7% on average. Its competing phases and elements may have used any of our builds. Put on one zero, their energies agreed within 0.13 meV per atom in nine of ten, but about one magnetic run in fifty ended in another state."}}, "run_times": {"relaxation_and_ground_state": ["The learned potential PET-MAD, first guess at the structure, which DFT may not use (15 atoms): 12 s on 4 vCPUs (AMD EPYC).", "r²SCAN+rVV10 single point (15 atoms, 3×3×3 k-mesh, spin-polarised): 10 s on 16 vCPUs (Intel Xeon).", "r²SCAN+rVV10 relaxation, 3 runs (15 atoms): from 10 s to 15 s (both of those: 3×3×3 k-mesh, 5 steps) on 16 vCPUs (Intel Xeon), summing to 37 s.", "r²SCAN+rVV10 single point with band energies, 2 runs (15 atoms, 3×3×3 k-mesh): 8 s (bands at 47 k-points) and 19 s (bands at 74 k-points) on 16 vCPUs (Intel Xeon).", "Together these used 21 vCPU-minutes."]}}